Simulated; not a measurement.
{"formula": "PbTe", "space_group": "Fm-3m", "property": "the elastic constants, and the bulk, shear and Young's moduli", "method": {"name": "small strains, starting from the crystal as relaxed in vdW-DF3-opt2", "program": "VASP 6.6.1", "run_in": "vdW-DF3-opt2", "as_run": ["VASP strained the relaxed crystal, in vdW-DF3-opt2."], "in_general": "The cell is strained slightly along each independent direction, its atoms are relaxed, and the elastic constants are read from the stresses, in the ground state's own method and magnetic order. The moduli are Hill's means for a dense polycrystal at 0 K. They say how a perfect crystal gives at first, and nothing of when it yields or breaks. Our DFT code, VASP or ABINIT gives the forces and stresses, and our own scripts fit the constants to them. Outside our DFT code they also relax the atoms, and they correct VASP's stress for its cutoff."}, "notes": ["VASP strained the relaxed crystal, in vdW-DF3-opt2."], "caution": "Some of these results are doubtful; see the notes after them.", "values": {"bulk_modulus_in_GPa": 43, "shear_modulus_in_GPa": 26, "Young's_modulus_in_GPa": 65}, "structure": {"cell": {"a": 6.504}, "sites": [["Pb", "4a", 0, 0, 0], ["Te", "4b", 0.5, 0.5, 0.5]], "relaxed_in": "vdW-DF3-opt2", "starting_structure": "a measured one from the Crystallography Open Database"}, "notes_on_the_results": {"notes": ["Elastic constants in GPa (atoms relaxed under strains of about 1%): C₁₁ = 120, C₁₂ = 3.7, C₄₄ = 14.0.", "A polycrystal, by Hill's mean: bulk modulus 42.6 GPa, shear modulus 25.9 GPa, Young's modulus 64.6 GPa, Poisson's ratio 0.25. The crystal is so anisotropic that the mean is only a rough guide, since Reuss's and Voigt's bounds put the shear modulus between 20.1 and 31.7 GPa."]}, "run_times": {"this_calculation": ["The learned potential PET-OMat, finite-difference Hessian to precondition DFT's relaxation, 2 runs (2 atoms): 1 s each on 4 vCPUs (AMD EPYC).", "VASP, vdW-DF3-opt2 relaxation in a fixed cell for the elastic constants, 2 runs (2 atoms, 7×7×7 k-mesh, 1 step): 18 to 31 s each on 16 vCPUs.", "Together these used 13 vCPU-minutes."]}}